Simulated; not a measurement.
{"material": "amorphous SiO₂/largely crystalline HfO₂ with an oxide layer of 75% Ba and 25% Nb", "family": "dipole layers between amorphous silica and largely crystalline hafnia", "design": {"dopant": "Nb", "codopant": "Ba", "share": 75}, "added_cations_1e14_per_cm2": {"Ba": 5.44, "Nb": 1.81}, "method": "Learned potentials made this structure. NEP89 quenched the two films, and PET-MAD relaxed them, and then, with every mass set to 25 u, melted the middle of the stack at 5000 K, held it at 3200 K for 4.5 ps, cooled it to 1400 K in 9 ps and then to 100 K, and relaxed it. r²SCAN at 500 eV (PAW, Γ point, dipole correction) then relaxed it for up to 12 steps, towards 0.12 eV/Å. Atoms tagged 0 stayed where the potentials put them, and those tagged 2 moved as one body. The undoped stacks' and crystalline oxides' values were calculated beforehand in the DFT code, with the same PAW files. A threshold shift is the vacuum step of a blank, which is the same stack with a layer of HfO₂, less this stack's.", "check_against_measurements": "This method missed its check: for six elements, differences between mean shifts were 0.32 V off, where 0.25 was allowed and predicting no change gives 0.44. That supports a large change's direction, and not its size. The other quantities are unchecked. No measured shift was compared for Ba. No measured shift was compared for Nb.", "limits": "There is no silicon channel, gate metal or fixed charge, and the layer was put at the interface by hand. The potentials have no explicit long-range electrostatics. PET-MAD's energies favour large dipoles more than r²SCAN's do, so it probably exaggerates differences between layers. The slab's free faces can set its gap. The melt's height is fixed by an assumed volume for each oxide, which the added thickness mostly repeats.", "note": "This is one small glass. Its step scatters from glass to glass by 0.6 to 1.2 V, depending on the layer, so only the mean of many is a prediction. A state's shares are as the DFT code divides it among the atoms, and another division would give other shares.", "zero_of_the_shifts": "The blank only adds HfO₂ to HfO₂, which should shift nothing, yet its vacuum step lies 0.26 ± 0.05 V from that of the stack with no layer, for an unknown cause. So the zero of these shifts is unsure by about that much, and those from the blank were mostly more negative than the measured ones.", "threshold_shift_of_all_cells_V": {"mean": -1.18, "standard_error": 0.075, "cells": 127, "mean_from_the_stack_with_no_layer": -0.92}, "r2SCAN": {"vacuum_step_hafnia_less_silica_eV": 0.206, "slab_gap_eV": 3.516, "highest_filled_state_shares": {"Si": 0.0, "O": 0.94, "Hf": 0.05, "Nb": 0.0, "Ba": 0.01}, "lowest_empty_state_shares": {"Si": 0.01, "O": 0.35, "Hf": 0.06, "Nb": 0.57, "Ba": 0.01}, "threshold_shift_V": -2.071, "largest_force_left_eV_per_angstrom": 1.862, "dopants": {"Ba": {"effective_coordination_number": 6.14, "oxygen_bond_angstrom": 2.685, "share_of_its_oxygens_on_Si": 0.68, "share_of_its_oxygens_on_Hf": 0.42}, "Nb": {"effective_coordination_number": 5.07, "oxygen_bond_angstrom": 1.96, "share_of_its_oxygens_on_Si": 0.18, "share_of_its_oxygens_on_Hf": 0.82}}, "Si_O_Si_bridges": 42, "oxygens_on_one_Si": 12, "O_O_bonds": 0}, "structure_from_the_learned_potentials": {"cell_angstrom": [10.5, 10.5, 30.0], "elements": "Si O O O O Si O Si O O O O O O O O Si O O O O Si Si O Si Si Si Si O O O O O O O O O Si O O O Si Si O O O Si O Si Si Si Si O O Si O O O O O O O Si Si O O Si Si O Si O O O O O O O Hf O O O O O O Hf Hf Hf Hf Hf Hf Hf O O Hf Hf Hf Hf Hf Hf Hf Hf Hf Hf O O O O O Hf O O O Hf O O Hf O O O O O O O O O O O O O Hf O O Hf O O O O O Hf O O O O O O Nb O Ba O Ba O O O O Nb O O Ba Ba O Ba O Ba", "tags": "0000011001100101111111111000100010000001101111100111010010010100111111102211121211121211122221211111122122122111212211122212221222112222111221121111111111111111111", "positions_angstrom": [[9.438, 1.567, 7.52], [3.667, 6.087, 7.679], [10.252, 8.343, 5.9], [7.912, 2.169, 7.673], [0.241, 3.894, 8.801], [10.074, 8.516, 12.504], [8.288, 1.466, 13.443], [0.986, 3.529, 7.428], [6.335, 0.138, 7.434], [6.29, 2.936, 11.478], [2.689, 0.763, 12.99], [3.45, 8.221, 9.203], [4.907, 9.695, 5.543], [1.651, 2.06, 10.911], [9.073, 8.654, 8.399], [3.006, 3.312, 12.933], [9.47, 7.351, 15.122], [5.201, 0.428, 11.62], [0.479, 5.206, 11.112], [3.64, 8.995, 12.952], [9.89, 7.237, 13.502], [6.292, 7.103, 10.875], [5.156, 9.603, 12.632], [10.205, 8.576, 15.869], [9.973, 4.849, 9.944], [6.342, 1.71, 7.79], [2.511, 9.424, 8.613], [1.383, 8.343, 6.103], [8.872, 9.527, 12.863], [2.467, 2.821, 7.55], [5.47, 8.047, 7.483], [5.261, 2.635, 6.974], [8.607, 4.175, 10.744], [9.355, 0.16, 6.739], [1.267, 4.969, 6.754], [10.402, 2.577, 6.664], [9.43, 6.233, 9.14], [3.481, 10.419, 5.954], [10.253, 1.352, 8.914], [1.703, 10.223, 9.751], [5.226, 6.576, 9.761], [2.72, 5.62, 6.433], [2.322, 9.798, 13.537], [0.588, 2.243, 13.395], [5.837, 1.713, 9.323], [5.703, 8.219, 11.88], [1.904, 2.134, 12.57], [7.583, 8.795, 6.154], [6.082, 9.27, 6.619], [6.263, 1.418, 10.837], [3.156, 4.627, 13.926], [9.058, 7.692, 9.671], [2.229, 6.995, 5.669], [10.164, 0.526, 11.372], [9.071, 9.065, 6.81], [2.196, 9.582, 5.384], [5.877, 9.942, 13.998], [1.453, 8.596, 7.709], [3.56, 4.339, 5.766], [7.544, 7.797, 10.189], [3.37, 10.364, 7.595], [10.041, 8.076, 10.925], [4.518, 7.212, 8.492], [3.714, 2.834, 6.453], [7.69, 0.684, 10.979], [7.433, 4.22, 13.359], [8.764, 0.571, 12.232], [7.284, 4.235, 11.772], [3.753, 5.822, 13.051], [0.681, 0.961, 10.202], [1.106, 9.022, 12.732], [3.457, 1.497, 5.523], [0.311, 9.737, 22.589], [3.815, 1.963, 22.798], [8.189, 0.175, 18.636], [2.247, 0.77, 17.416], [5.495, 3.309, 20.945], [7.314, 0.49, 24.178], [3.666, 5.826, 18.783], [7.31, 9.736, 22.591], [5.408, 2.706, 17.211], [5.477, 5.866, 20.564], [0.757, 8.895, 18.55], [5.562, 6.897, 24.609], [7.366, 4.574, 20.439], [3.813, 0.489, 24.177], [9.158, 1.814, 19.467], [7.422, 9.686, 20.326], [2.163, 7.311, 19.059], [2.062, 8.328, 23.074], [9.063, 3.081, 23.094], [9.061, 4.455, 24.563], [2.064, 1.64, 24.613], [1.234, 5.492, 16.638], [5.563, 8.327, 23.074], [0.191, 9.742, 20.504], [2.015, 2.258, 18.826], [5.437, 2.14, 19.246], [4.272, 4.347, 17.158], [3.667, 4.756, 20.576], [4.046, 9.751, 20.46], [7.312, 5.747, 24.188], [3.812, 5.748, 24.188], [5.637, 8.599, 21.04], [9.062, 6.896, 24.609], [5.561, 9.702, 24.541], [9.04, 5.694, 20.411], [2.06, 4.455, 24.562], [5.564, 3.079, 23.094], [2.201, 7.104, 16.955], [9.114, 3.263, 21.004], [2.066, 8.799, 20.841], [0.312, 5.746, 24.187], [0.645, 5.858, 18.605], [3.81, 4.487, 22.608], [0.313, 0.49, 24.177], [1.779, 5.053, 14.661], [9.119, 8.474, 20.772], [10.242, 0.621, 16.642], [0.311, 4.488, 22.607], [5.562, 4.455, 24.562], [7.313, 4.489, 22.608], [6.736, 8.311, 18.758], [0.313, 1.965, 22.798], [9.065, 9.7, 24.542], [2.061, 6.896, 24.607], [3.494, 1.036, 19.703], [3.813, 7.211, 22.792], [0.311, 7.21, 22.79], [9.063, 8.326, 23.074], [2.025, 3.35, 20.845], [0.133, 3.267, 18.878], [2.064, 3.079, 23.094], [9.063, 1.639, 24.616], [7.312, 7.21, 22.791], [7.314, 1.965, 22.799], [2.283, 3.833, 17.161], [5.83, 0.424, 20.157], [0.265, 4.693, 20.394], [5.565, 1.64, 24.616], [2.064, 9.702, 24.542], [2.002, 5.99, 20.709], [8.998, 0.51, 20.972], [3.808, 9.736, 22.589], [7.372, 2.879, 19.204], [5.553, 6.844, 18.828], [3.838, 3.415, 19.024], [8.965, 7.192, 18.249], [4.279, 4.285, 15.088], [9.962, 4.308, 13.528], [6.628, 5.722, 11.584], [3.95, 8.367, 18.986], [0.621, 0.943, 19.606], [5.265, 6.201, 17.004], [1.075, 9.975, 16.796], [2.083, 9.72, 15.105], [9.91, 5.932, 15.816], [2.36, 6.842, 11.351], [5.825, 2.288, 14.197], [7.011, 5.581, 18.691], [8.032, 10.228, 15.725], [7.91, 7.608, 15.322], [5.652, 6.816, 14.545]]}, "structure_after_r2SCAN": {"cell_angstrom": [10.5, 10.5, 30.0], "elements": "Si O O O O Si O Si O O O O O O O O Si O O O O Si Si O Si Si Si Si O O O O O O O O O Si O O O Si Si O O O Si O Si Si Si Si O O Si O O O O O O O Si Si O O Si Si O Si O O O O O O O Hf O O O O O O Hf Hf Hf Hf Hf Hf Hf O O Hf Hf Hf Hf Hf Hf Hf Hf Hf Hf O O O O O Hf O O O Hf O O Hf O O O O O O O O O O O O O Hf O O Hf O O O O O Hf O O O O O O Nb O Ba O Ba O O O O Nb O O Ba Ba O Ba O Ba", "tags": "0000011001100101111111111000100010000001101111100111010010010100111111102211121211121211122221211111122122122111212211122212221222112222111221121111111111111111111", "positions_angstrom": [[9.438, 1.567, 7.52], [3.667, 6.087, 7.679], [10.252, 8.343, 5.9], [7.912, 2.169, 7.673], [0.241, 3.894, 8.801], [10.223, 8.501, 12.41], [8.511, 1.465, 13.417], [0.986, 3.529, 7.428], [6.335, 0.138, 7.434], [6.462, 2.846, 11.473], [2.852, 0.67, 12.591], [3.45, 8.221, 9.203], [4.907, 9.695, 5.543], [1.734, 2.161, 10.779], [9.073, 8.654, 8.399], [3.44, 3.164, 12.7], [9.888, 7.296, 15.033], [5.399, 0.304, 11.626], [0.547, 5.23, 11.085], [3.787, 8.939, 12.924], [10.154, 7.2, 13.384], [6.336, 7.004, 10.814], [5.325, 9.474, 12.63], [10.555, 8.602, 15.735], [10.024, 4.861, 9.936], [6.342, 1.71, 7.79], [2.511, 9.424, 8.613], [1.383, 8.343, 6.103], [9.033, 9.495, 12.836], [2.467, 2.821, 7.55], [5.47, 8.047, 7.483], [5.261, 2.635, 6.974], [8.742, 4.07, 10.694], [9.355, 0.16, 6.739], [1.267, 4.969, 6.754], [10.402, 2.577, 6.664], [9.43, 6.233, 9.14], [3.481, 10.419, 5.954], [10.253, 1.352, 8.914], [1.733, 10.258, 9.725], [5.209, 6.528, 9.744], [2.72, 5.62, 6.433], [2.455, 9.808, 13.316], [1.005, 2.288, 13.392], [5.885, 1.665, 9.34], [5.818, 8.078, 11.884], [2.189, 2.131, 12.396], [7.583, 8.795, 6.154], [6.082, 9.27, 6.619], [6.399, 1.336, 10.829], [3.616, 4.506, 13.653], [9.051, 7.686, 9.651], [2.229, 6.995, 5.669], [10.321, 0.583, 11.397], [9.071, 9.065, 6.81], [2.196, 9.582, 5.384], [6.099, 9.765, 13.977], [1.453, 8.596, 7.709], [3.56, 4.339, 5.766], [7.517, 7.782, 10.096], [3.37, 10.364, 7.595], [10.062, 8.097, 10.846], [4.518, 7.212, 8.492], [3.714, 2.834, 6.453], [7.847, 0.63, 10.948], [7.637, 4.231, 13.285], [8.912, 0.537, 12.212], [7.435, 4.157, 11.714], [4.21, 5.679, 12.752], [0.75, 1.017, 10.166], [1.263, 8.992, 12.529], [3.457, 1.497, 5.523], [1.072, 9.446, 22.223], [4.576, 1.672, 22.431], [7.954, 0.461, 18.356], [2.598, 0.773, 16.965], [6.347, 3.014, 20.585], [8.075, 0.199, 23.812], [4.461, 5.627, 18.529], [8.071, 9.445, 22.224], [6.138, 2.541, 16.766], [6.253, 5.612, 20.282], [1.481, 8.747, 18.211], [6.323, 6.606, 24.242], [8.12, 4.397, 20.125], [4.574, 0.198, 23.81], [9.851, 1.692, 18.899], [7.97, 9.542, 19.98], [2.943, 7.039, 18.749], [2.823, 8.037, 22.707], [9.824, 2.79, 22.727], [9.822, 4.164, 24.196], [2.824, 1.349, 24.247], [1.861, 5.248, 16.365], [6.323, 8.036, 22.707], [0.926, 9.559, 20.174], [2.821, 2.082, 18.527], [6.393, 1.782, 18.88], [5.005, 4.19, 16.904], [4.488, 4.473, 20.235], [4.736, 9.531, 20.101], [8.072, 5.456, 23.822], [4.572, 5.456, 23.821], [6.346, 8.268, 20.607], [9.822, 6.605, 24.242], [6.322, 9.41, 24.174], [9.842, 5.459, 20.191], [2.821, 4.164, 24.196], [6.324, 2.788, 22.728], [2.979, 6.743, 16.642], [9.9, 2.958, 20.601], [2.801, 8.526, 20.473], [1.073, 5.455, 23.82], [1.368, 5.678, 18.336], [4.571, 4.196, 22.242], [1.074, 0.199, 23.81], [2.207, 4.912, 14.337], [9.812, 8.302, 20.445], [10.335, 0.518, 17.143], [1.072, 4.197, 22.241], [6.323, 4.164, 24.196], [8.073, 4.198, 22.241], [7.494, 8.247, 18.334], [1.073, 1.674, 22.432], [9.826, 9.409, 24.175], [2.822, 6.605, 24.24], [4.349, 0.697, 19.047], [4.573, 6.92, 22.425], [1.072, 6.919, 22.424], [9.823, 8.035, 22.707], [2.816, 3.074, 20.481], [0.88, 3.082, 18.455], [2.825, 2.788, 22.727], [9.824, 1.348, 24.249], [8.073, 6.919, 22.424], [8.075, 1.674, 22.433], [3.017, 3.672, 16.933], [6.407, 0.193, 20.153], [1.03, 4.432, 20.063], [6.326, 1.349, 24.249], [2.824, 9.411, 24.176], [2.79, 5.706, 20.387], [9.659, 0.242, 20.25], [4.568, 9.444, 22.222], [8.184, 2.924, 18.736], [6.323, 6.712, 18.595], [4.717, 3.15, 18.699], [9.744, 7.017, 18.106], [4.731, 4.22, 14.839], [10.17, 4.221, 13.51], [6.793, 5.62, 11.416], [4.687, 8.159, 18.61], [1.483, 0.818, 19.483], [6.036, 6.002, 16.786], [1.338, 9.996, 16.665], [2.128, 9.893, 14.862], [10.522, 5.923, 15.663], [2.481, 6.769, 11.432], [6.063, 2.049, 14.167], [7.829, 5.561, 18.461], [8.096, 9.976, 15.855], [8.332, 7.423, 15.33], [6.163, 6.602, 14.33]]}, "run_times": ["melt and quench of 2 cells with the learned potential PET-MAD, 64 runs (163 atoms): 2,901 to 10,385 s each on 4 vCPUs (AMD EPYC, Intel Xeon).", "r²SCAN relaxation, 127 runs (163 atoms): 127 to 1,508 s each on 16 vCPUs (AMD EPYC, Intel Xeon).", "HSE06 single point, 4 runs (163 atoms): 476 to 915 s each on 16 vCPUs (AMD EPYC, Intel Xeon)."]}